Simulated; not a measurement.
{"formula": "Y2Pt6GaB", "space_group": "R-3m", "property": "plasma frequency and Fermi velocity", "method": {"name": "r²SCAN", "program": "Our DFT code and BoltzTraP2 26.3.1", "known_error": "In our tests on 28 metals, its plasma frequencies missed the measured ones by 13% in the median and were mostly too high, most of all in the magnets Fe and FeSn, at 1.7 and 2.6 times the measured."}, "notes": ["BoltzTraP2 interpolated the bands from 396 irreducible k-points. The sums over the Fermi surface are at 300 K, without spin–orbit coupling. The plasma frequency is Drude's, unscreened. All electrons are taken to have one mean free path λ, which isn't calculated. Correlations that make electrons heavier are left out."], "structure": {"cell": {"a": 5.608, "c": 19.278}, "sites": [["Y", "6c", 0, 0, 0.2897], ["Pt", "18h", 0.1622, 0.8378, 0.1011], ["Ga", "3a", 0, 0, 0], ["B", "3b", 0, 0, 0.5]], "relaxed_in": "r²SCAN", "starting_structure": "a calculated one from the Alexandria database"}, "values": {"plasma_frequency_eV": 2.96, "rms_fermi_velocity_1e5_m_per_s": 5.65, "resistivity_times_mean_free_path_1e-16_ohm_m2": 33.6, "lowest_plasma_frequency_eV": 2.77, "highest_plasma_frequency_eV": 3.31, "resistivity_times_mean_free_path_along_best_axis_1e-16_ohm_m2": 28.7, "resistivity_times_mean_free_path_along_worst_axis_1e-16_ohm_m2": 36.8}, "ground_state": {"method": "r²SCAN", "program": "our DFT code", "energy_above_hull_meV_per_atom": 27, "magnetic_order": "none"}, "repeats": [{"of": "a sum over the Fermi surface", "report": ["Fermi surface at 300 K, on the structure that our DFT code relaxed, by BoltzTraP2 on VASP's bands in r²SCAN without spin–orbit coupling.", "The plasma frequency is 2.78 eV in the ab plane and 3.33 along c, with a root mean square of 2.98. The root-mean-square velocity is 5.68 × 10⁵ m/s. On its own k-mesh and at 300 K, this sum has 0.18 states per eV and atom at the Fermi level.", "With one mean free path for all electrons, the resistivity times that path is 36.5 × 10⁻¹⁶ Ω m² in the ab plane and 28.5 along c, with a harmonic mean of 33.3.", "Each run chooses its own uniform k-mesh, which here has 4,000 points, so part of any difference from another run may be the mesh's."], "run_times": {"this_calculation": ["BoltzTraP2, band interpolation and Boltzmann transport, 3 runs (10 atoms): from 3 s (5 bands, 58 irreducible k-points) to 5 s (6 bands, 396 irreducible k-points) on 4 vCPUs (AMD EPYC), summing to 13 s."]}}], "notes_on_the_results": {"notes": ["The plasma frequency is 2.77 eV in the ab plane and 3.31 along c, with a root mean square of 2.96. On their own k-mesh, these sums have 0.18 states per eV and atom at the Fermi level.", "The resistivity times λ is 36.8 × 10⁻¹⁶ Ω m² in the ab plane and 28.7 along c, with a harmonic mean of 33.6."]}, "run_times": {"this_property": ["Our DFT code, r²SCAN single point with band energies (10 atoms, 245 k-points, bands at 58 k-points): 30 s on 4 vCPUs (Intel Xeon).", "Our DFT code, r²SCAN single point with band energies, 4 runs (10 atoms, 245 k-points): from 15 s (bands at 165 k-points) to 27 s (bands at 320 k-points) on 16 vCPUs (Intel Xeon), summing to 91 s.", "BoltzTraP2, band interpolation and Boltzmann transport, 3 runs (10 atoms): from 3 s (5 bands, 58 irreducible k-points) to 4 s (6 bands, 396 irreducible k-points) on 4 vCPUs (AMD EPYC), summing to 11 s.", "Together these used 27 vCPU-minutes."]}}